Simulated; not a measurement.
{"formula": "TeSe2", "space_group": "P-3m1", "property": "Bader charges", "method": {"name": "r²SCAN+rVV10, with Bader's analysis of the density", "program": "our DFT code", "known_error": "In our tests on over 100 crystals, our DFT code's and VASP's mean charges of an element differed by 0.01 e in the median, and by about 0.3 e at most, in perchlorates, where our DFT code's match a calculation with all the electrons."}, "notes": ["A Bader charge is not an oxidation state: in a salt it's usually smaller, and in an alloy it also counts how the atoms share the space.", "Our own script averages the atoms' charges, and gives any maximum of the density on a bond between two like atoms of a non-metal or metalloid to those atoms.", "The values leave out spin–orbit coupling.", "The remaining notes are on the crystal's structure and ground state.", "With spin–orbit coupling a gap in r²SCAN+rVV10 is usually too narrow, so it needn't be nearer the real one than the gap without."], "caution": "The crystal's structure or ground state is in some doubt; see the notes after the results.", "values": {"mean_charges_e": {"Te": 0.87, "Se": -0.44}, "mean_basin_volumes_Å3": {"Te": 22.4, "Se": 30.0}}, "structure": {"cell": {"a": 3.944, "c": 6.107}, "sites": [["Te", "1a", 0, 0, 0], ["Se", "2d", "1/3", "2/3", 0.2727]], "relaxed_in": "r²SCAN+rVV10", "starting_structure": "a calculated one from the Alexandria database"}, "ground_state": {"method": "r²SCAN+rVV10", "program": "our DFT code", "energy_above_hull_meV_per_atom": 12, "magnetic_order": "none"}, "notes_on_the_results": {"notes": ["The remaining notes are on the crystal's structure and ground state.", "The crystal lies 12 meV per atom above another structure of this formula, one from the Materials Project in space group C2, whose strongest bonds, judged by their lengths, form chains.", "In r²SCAN+rVV10, a gap as narrow as this crystal's is often half the real one, or less."]}, "run_times": {"this_property": ["Our DFT code, r²SCAN+rVV10 single point with Bader charges (3 atoms, 450 k-points): 9 s on 4 vCPUs (AMD EPYC)."]}}